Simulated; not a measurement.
{"property": "how strain changes a hop's barrier", "host": "3C-SiC", "formula": "SiC", "defect": "an interstitial Mn", "symbol": "Mn_i", "method": "Plane-wave PAW DFT, in a supercell of 256 sites with one k-point away from Γ, Gaussian smearing of 0.01 eV and no symmetry, at 0 K and without vibrations, dispersion or spin–orbit coupling. The starts are the lowest form and the highest saddle of the lowest path for long-range travel that a search with elastic bands had found in r²SCAN, without strain and with an older build. r²SCAN relaxed the atoms to 0.005 eV/Å without strain, and to 0.01 at each strain of the series. The saddle, to twice those forces, came from a minimum-mode search that tested its curvature and order once but not its ends, and was mostly followed by relaxations across that mode and our own Newton steps along it. HSE06 and PBEsol each moved the atoms again, without strain. Each method has its own lattice and elastic constants, and its cutoff's middle is 570 eV in r²SCAN, 390 eV in HSE06 and 390 eV in PBEsol. Each relaxed cell was searched for lower electronic states, with an open shell's net spin held. A strained one starts from the unstrained structure and magnetic order, so another form may come lower under strain. Dipoles come from the stress less the perfect supercell's, averaged over the defect's own symmetry. Charged formation energies have Kumagai and Oba's correction, with r²SCAN's static permittivity and its slope in the strain. Their dipoles take the band edge's own slope, in place of the program's estimated offset. A barrier is a plain difference of energies.", "known_error": "This kind missed its check against measurements. The main methods missed five measured migration volumes, all small, by 93% of their mean size on average. Only one was in a host with a gap, germanium, where r²SCAN has the right sign but over twice the size. No saddle's anisotropy was checked. A migration volume can depend on the supercell's size, mostly in oxides and Ge. In r²SCAN a larger supercell changed 13 of 77 migration volumes by over 10% and 0.5 Å³, with a median of 19% among those. Ten of them were among the 32 in oxides, and two among the five in Ge.", "definitions": "Strain and stress are positive in tension. The conventional cell's a lies along x and its b in the plane of x and y, and tensors are listed as xx, yy, zz, yz, xz and xy. The elastic dipole is minus the formation energy's slope in the strain, with the atoms' chemical potentials fixed. The relaxation volume is that energy's slope in the pressure, where 1 Å³ is 6.24 meV/GPa. It's the crystal's change of volume at a fixed number of sites. An atom's listed neighbours are only its nearest, and may leave out bonds that are over about a tenth longer. A charged defect's values depend on where its electrons go, and have the Fermi level tied to the valence band's top unless they name the conduction band. Where a strain splits either edge, dipoles and slopes take its mean. The barrier is the saddle's energy over the lowest form's, which needn't lie beside it, and leaves out the defect's formation. The migration dipole is the saddle's less the mean over the lowest form's orientations, and a positive migration volume means that pressure raises the barrier. Under biaxial strain the crystal is a film on the named plane with a free face, and under uniaxial stress a bar along the named direction with free sides, both by linear elasticity. Slopes are for the printed orientation under each equivalent plane or direction. The series takes at each sign the one that lowers the energy most, as if the defect could turn, and does so for the form and the saddle separately, so it gives the easiest copy of this hop, which needn't be enough for long-range travel. The barrier's slopes hold only while a strain splits the lowest form's orientations by less than kT.", "notes": ["This charge needn't be the stable one at a given Fermi level."], "host_crystal": {"space_group": "F-43m", "a_b_c_Å": {"r²SCAN": [4.357, 4.357, 4.357], "HSE06": [4.349, 4.349, 4.349], "PBEsol": [4.356, 4.356, 4.356]}, "volume_per_atom_Å3": {"r²SCAN": 10.34, "HSE06": 10.28, "PBEsol": 10.33}, "bulk_modulus_GPa": {"r²SCAN": 226, "HSE06": 232, "PBEsol": 221}, "elastic_constants_in_r²SCAN_GPa": {"C11": 413, "C12": 133, "C44": 260}, "band_gap_eV": {"r²SCAN": 1.72, "HSE06": 2.22, "PBEsol": 1.24}, "gap_under_pressure_meV_per_GPa": {"r²SCAN": -2.8, "HSE06": -2.6, "PBEsol": -4.0}}, "lowest_form": {"charge": 2, "net_spin_μB": 5, "structure_in_r²SCAN": {"point_group_within_0.04_Å": "-43m", "in_words": "One Mn lies between the sites, with 4 C at 1.96 Å and 6 Si at 2.35 Å. The largest moments, in μB, are 3.09 on Mn, 0.20 on C, 0.20 on C and 0.20 on C.", "nearest_atoms_Å": ["Mn 0.00 0.00 0.00", "C -1.13 -1.13 -1.13", "C 1.13 1.13 -1.13", "C 1.13 -1.13 1.13", "C -1.13 1.13 1.13", "Si 0.00 0.00 2.35", "Si -2.35 0.00 0.00", "Si 0.00 2.35 0.00", "Si 0.00 0.00 -2.35", "Si 0.00 -2.35 0.00", "Si 2.35 0.00 0.00"]}, "Bader_charges_and_volumes_in_r²SCAN": "Mn +0.85 e and 8.3 Å³; the perfect host's C -2.89 e and 16.5 Å³; the perfect host's Si +2.89 e and 4.2 Å³", "elastic_dipole_eV": {"r²SCAN": [17.4, 17.4, 17.4, 0.0, 0.0, 0.0], "HSE06": [18.1, 18.1, 18.1, 0.0, 0.0, 0.0], "PBEsol": [15.3, 15.3, 15.3, 0.0, 0.0, 0.0]}, "relaxation_volume_Å3": {"r²SCAN": 12.3, "HSE06": 12.5, "PBEsol": 11.1}, "relaxation_volume_with_the_Fermi_level_at_the_conduction_band_Å3": {"r²SCAN": 11.4, "HSE06": 11.7, "PBEsol": 9.8}}, "saddle": {"charge": 2, "net_spin_μB": 5, "structure_in_r²SCAN": {"point_group_within_0.04_Å": "3m", "in_words": "One Mn lies between the sites, with 3 C at 1.96 Å, 3 Si at 2.12 Å and 1 Si at 2.64 Å. The host's other largest moves are Si by 0.34 Å, Si by 0.34 Å and Si by 0.34 Å. The largest moments, in μB, are 3.38 on Mn, 0.15 on C, 0.15 on C and 0.15 on C.", "nearest_atoms_Å": ["Mn 0.00 0.00 0.00", "C -0.46 -1.85 -0.46", "C 1.85 0.46 -0.46", "C -0.46 0.46 1.85", "Si 0.77 -0.77 -1.82", "Si -1.82 -0.77 0.77", "Si 0.77 1.82 0.77", "Si -1.52 1.52 -1.52"]}, "Bader_charges_and_volumes_in_r²SCAN": "Mn +0.71 e and 8.7 Å³", "elastic_dipole_eV": {"r²SCAN": [21.7, 21.7, 21.7, 5.5, -5.5, 5.5], "HSE06": [21.9, 21.9, 21.9, 5.7, -5.7, 5.7], "PBEsol": [20.0, 20.0, 20.0, 4.9, -4.9, 4.9]}, "relaxation_volume_Å3": {"r²SCAN": 15.4, "HSE06": 15.1, "PBEsol": 14.5}, "relaxation_volume_with_the_Fermi_level_at_the_conduction_band_Å3": {"r²SCAN": 14.5, "HSE06": 14.3, "PBEsol": 13.2}}, "hop": {"largest_moves_between_its_ends": "Mn by (-1.1, 1.1, -1.1) Å", "barrier_eV": {"r²SCAN": 2.58, "HSE06": 2.54, "PBEsol": 2.76}, "migration_dipole_eV": {"r²SCAN": [4.3, 4.3, 4.3, 5.5, -5.5, 5.5], "HSE06": [3.8, 3.8, 3.8, 5.7, -5.7, 5.7], "PBEsol": [4.7, 4.7, 4.7, 4.9, -4.9, 4.9]}, "migration_volume_Å3": {"r²SCAN": 3.1, "HSE06": 2.6, "PBEsol": 3.4}, "slopes_of_the_barrier": {"meV_per_%_of_biaxial_strain": {"(0 0 1), (0 1 0), (1 0 0)": {"r²SCAN": -59, "HSE06": -50, "PBEsol": -61}}, "meV_per_%_of_strain_under_uniaxial_stress": {"[1 1 0], [1 0 -1], [0 1 1]": {"r²SCAN": -82, "HSE06": -81, "PBEsol": -78}, "[1 -1 0], [0 1 -1], [1 0 1]": {"r²SCAN": 20, "HSE06": 27, "PBEsol": 14}}}, "classical_rates_with_an_assumed_prefactor_of_1e13_per_s": {"at_400_°C": {"log10_of_hops_per_s": {"r²SCAN": -6.3, "HSE06": -6.0, "PBEsol": -7.7}, "factor_at_1_GPa_of_pressure": {"r²SCAN": 0.72, "HSE06": 0.75, "PBEsol": 0.69}, "range_of_the_methods_in_decades": 1.6}, "at_1000_°C": {"log10_of_hops_per_s": {"r²SCAN": 2.8, "HSE06": 2.9, "PBEsol": 2.1}, "factor_at_1_GPa_of_pressure": {"r²SCAN": 0.84, "HSE06": 0.86, "PBEsol": 0.82}, "range_of_the_methods_in_decades": 0.9}}}, "agreement_of_the_methods": "Each of the defect's volumes and slopes has 3 methods. Of the 8 that aren't close to zero, they agree on every sign, and their range is a median 13% of the largest size.", "series_in_r²SCAN": {"hydrostatic_pressure": {"volume_change_%": [-1.5, 0.0, 1.5], "pressure_GPa": [3.51, 0.0, -3.29], "lowest_form": {"mean_distance_from_Mn_to_its_4_nearest_C_Å": [1.949, 1.958, 1.967]}, "saddle": {"mean_distance_from_Mn_to_its_3_nearest_C_Å": [1.949, 1.962, 1.974]}, "barrier_eV": [2.649, 2.583, 2.519]}, "biaxial_strain_on_(0 0 1)_unless_another_is_named": {"strain_%": [-2.0, -1.0, 0.0, 1.0, 2.0], "stress_GPa": [-9.86, -4.76, 0.0, 4.44, 8.6], "volume_change_per_unit_strain": 1.35, "lowest_form": {"mean_distance_from_Mn_to_its_4_nearest_C_Å": [1.942, 1.95, 1.958, 1.966, 1.974]}, "saddle": {"mean_distance_from_Mn_to_its_3_nearest_C_Å": [1.941, 1.951, 1.962, 1.973, 1.984]}, "barrier_eV": [2.69, 2.639, 2.583, 2.522, 2.456]}, "uniaxial_stress_along_[1 1 0]_unless_another_is_named": {"strain_%": [-1.0, 0.0, 1.0], "stress_GPa": [-5.02, 0.0, 4.75], "volume_change_per_unit_strain": 0.72, "lowest_form": {"mean_distance_from_Mn_to_its_4_nearest_C_Å": [1.954, 1.958, 1.962]}, "saddle": {"direction": ["[1 -1 0]", null, "[1 1 0]"], "mean_distance_from_Mn_to_its_3_nearest_C_Å": [1.959, 1.962, 1.971]}, "barrier_eV": [2.559, 2.583, 2.501]}}, "run_times": ["r²SCAN relaxation and search for lower states of the perfect supercell, in the DFT code (256 atoms): 160 s on 8 vCPUs (AMD EPYC).", "r²SCAN relaxation and search for lower states, in the DFT code (257 atoms): 425 s on 8 vCPUs (AMD EPYC).", "r²SCAN relaxations and searches for lower states under strain of the perfect supercell, in the DFT code, 4 runs (256 atoms): 246 to 502 s each on 8 vCPUs (AMD EPYC).", "r²SCAN relaxations and searches for lower states under strain, in the DFT code (257 atoms): 2,485 s on 8 vCPUs (AMD EPYC).", "r²SCAN saddle search and search for lower states, in the DFT code (257 atoms): 2,436 s on 8 vCPUs (AMD EPYC).", "r²SCAN saddle searches and searches for lower states under strain, in the DFT code (257 atoms): 3,828 s on 8 vCPUs (AMD EPYC).", "HSE06 relaxation and search for lower states of the perfect supercell, in the DFT code (256 atoms): 32 s on one H200.", "HSE06 relaxation and search for lower states, in the DFT code (257 atoms): 31 s on one H200.", "HSE06 saddle search and search for lower states, in the DFT code (257 atoms): 52 s on one H200.", "PBEsol relaxation and search for lower states of the perfect supercell, in the DFT code (256 atoms): 73 s on 8 vCPUs (AMD EPYC).", "PBEsol relaxation and search for lower states, in the DFT code (257 atoms): 260 s on 8 vCPUs (AMD EPYC).", "PBEsol saddle search and search for lower states, in the DFT code (257 atoms): 225 s on 8 vCPUs (AMD EPYC)."]}